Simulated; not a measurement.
{"material": "amorphous SiO₂/largely crystalline HfO₂ with an oxide layer of 75% P and 25% Ga", "family": "dipole layers between amorphous silica and largely crystalline hafnia", "design": {"dopant": "P", "codopant": "Ga", "share": 25}, "added_cations_1e14_per_cm2": {"Ga": 1.81, "P": 5.44}, "method": "Learned potentials made this structure. NEP89 quenched the two films, and PET-MAD relaxed them, and then, with every mass set to 25 u, melted the middle of the stack at 5000 K, held it at 3200 K for 4.5 ps, cooled it to 1400 K in 9 ps and then to 100 K, and relaxed it. r²SCAN at 500 eV (PAW, Γ point, dipole correction) then relaxed it for up to 12 steps, towards 0.12 eV/Å. Atoms tagged 0 stayed where the potentials put them, and those tagged 2 moved as one body. The undoped stacks' and crystalline oxides' values were calculated beforehand in the DFT code, with the same PAW files. A threshold shift is the vacuum step of a blank, which is the same stack with a layer of HfO₂, less this stack's. In trials with P alone, no chain of bonds joined the silica to the hafnia in 3 of 16 cells. The shift of such a cell is that of two separate faces with the oxide between them, and not of a bonded gate stack.", "check_against_measurements": "This method missed its check: for six elements, differences between mean shifts were 0.32 V off, where 0.25 was allowed and predicting no change gives 0.44. That supports a large change's direction, and not its size. The other quantities are unchecked. No measured shift was compared for Ga. No measured shift was compared for P.", "limits": "There is no silicon channel, gate metal or fixed charge, and the layer was put at the interface by hand. The potentials have no explicit long-range electrostatics. PET-MAD's energies favour large dipoles more than r²SCAN's do, so it probably exaggerates differences between layers. The slab's free faces can set its gap. The melt's height is fixed by an assumed volume for each oxide, which the added thickness mostly repeats.", "note": "This is one small glass. Its step scatters from glass to glass by 0.6 to 1.2 V, depending on the layer, so only the mean of many is a prediction. A state's shares are as the DFT code divides it among the atoms, and another division would give other shares.", "zero_of_the_shifts": "The blank only adds HfO₂ to HfO₂, which should shift nothing, yet its vacuum step lies 0.26 ± 0.05 V from that of the stack with no layer, for an unknown cause. So the zero of these shifts is unsure by about that much, and those from the blank were mostly more negative than the measured ones.", "threshold_shift_of_all_cells_V": {"mean": -0.287, "standard_error": 0.1, "cells": 124, "mean_from_the_stack_with_no_layer": -0.021}, "r2SCAN": {"vacuum_step_hafnia_less_silica_eV": -2.773, "slab_gap_eV": 2.908, "highest_filled_state_shares": {"O": 0.95, "Si": 0.05, "Hf": 0.0, "Ga": 0.0, "P": 0.0}, "lowest_empty_state_shares": {"O": 0.39, "Si": 0.0, "Hf": 0.6, "Ga": 0.0, "P": 0.0}, "threshold_shift_V": 1.189, "largest_force_left_eV_per_angstrom": 0.092, "dopants": {"Ga": {"effective_coordination_number": 4.22, "oxygen_bond_angstrom": 1.87, "share_of_its_oxygens_on_Si": 0.44, "share_of_its_oxygens_on_Hf": 0.33}, "P": {"effective_coordination_number": 3.55, "oxygen_bond_angstrom": 1.538, "share_of_its_oxygens_on_Si": 0.1, "share_of_its_oxygens_on_Hf": 0.62}}, "Si_O_Si_bridges": 44, "oxygens_on_one_Si": 8, "O_O_bonds": 1}, "structure_from_the_learned_potentials": {"cell_angstrom": [10.5, 10.5, 30.0], "elements": "O O Si O O O O Si O O O Si O O O Si O Si Si O O O O O O O Si O Si Si O O O Si O O Si O Si O Si O O O O Si O O Si O Si O O O O Si O O Si O O Si Si O O Si Si O Si Si O O O Hf O Hf O Hf Hf Hf Hf Hf O O O O O Hf O O O O O O O Hf O Hf O Hf O Hf O O Hf O Hf O Hf O O O Hf O O O O Hf O O O O O Hf O Hf Hf O O O Hf O Hf O O O O Hf O Hf O O O O Ga O P O O P O O O P O O O Ga P O O P O O O O P O O O", "tags": "01110110011110011111010011011001010100000110011000001100011110110000110111122212122222121112121122212221112212111122212212121121121111112222212111111111111111111111111111", "positions_angstrom": [[8.967, 6.445, 8.302], [10.12, 10.352, 12.826], [1.462, 2.204, 11.038], [5.086, 6.759, 9.851], [9.405, 0.626, 8.188], [8.494, 6.371, 12.578], [9.347, 5.004, 10.477], [9.169, 3.607, 6.433], [5.308, 5.463, 5.474], [3.509, 3.359, 13.006], [7.946, 9.076, 12.679], [7.632, 7.642, 12.049], [3.615, 7.702, 11.767], [7.286, 8.563, 8.066], [1.901, 3.538, 7.715], [0.992, 10.084, 13.608], [8.52, 0.419, 10.775], [2.046, 4.389, 9.083], [9.773, 0.379, 9.729], [2.881, 9.44, 9.859], [4.008, 9.13, 7.555], [3.636, 4.711, 9.246], [6.119, 5.39, 7.907], [0.86, 5.498, 8.975], [4.588, 10.314, 11.569], [8.466, 3.024, 14.912], [3.455, 10.267, 8.55], [8.431, 3.633, 12.39], [3.296, 9.28, 11.442], [6.698, 5.622, 6.355], [3.082, 10.198, 5.393], [0.338, 1.477, 10.145], [2.336, 0.606, 7.726], [8.585, 0.024, 12.365], [7.866, 4.524, 6.008], [1.06, 2.192, 12.562], [9.377, 0.523, 6.561], [7.292, 7.122, 5.999], [1.704, 3.716, 6.112], [3.676, 7.601, 5.259], [1.979, 0.696, 6.131], [9.907, 8.559, 8.836], [6.079, 7.377, 12.276], [3.804, 6.419, 7.439], [4.608, 0.813, 9.073], [4.948, 3.574, 12.411], [7.786, 1.173, 13.17], [8.884, 2.026, 6.109], [8.414, 7.812, 8.976], [9.402, 3.874, 8.018], [4.685, 5.792, 8.63], [0.396, 0.261, 5.984], [1.612, 3.684, 10.444], [3.303, 1.871, 17.444], [2.661, 4.949, 5.549], [9.754, 5.168, 8.923], [0.123, 4.007, 5.751], [0.093, 4.911, 12.969], [7.674, 2.755, 13.524], [4.926, 5.126, 11.878], [7.903, 7.695, 10.457], [7.172, 8.71, 6.432], [9.173, 5.004, 12.064], [5.265, 2.488, 11.182], [8.358, 9.813, 6.063], [4.127, 9.036, 5.938], [3.829, 6.07, 5.856], [2.122, 2.226, 5.556], [4.874, 6.692, 11.468], [4.437, 1.197, 10.672], [5.762, 9.239, 5.766], [10.41, 9.363, 9.937], [9.109, 4.52, 19.22], [7.38, 3.272, 19.649], [0.395, 1.685, 20.679], [3.826, 9.448, 23.206], [0.324, 5.566, 24.686], [2.073, 1.611, 24.31], [2.083, 0.186, 20.543], [7.321, 4.204, 23.216], [5.598, 5.994, 20.709], [2.074, 6.863, 24.314], [9.064, 5.614, 22.734], [7.326, 8.011, 24.741], [9.062, 0.363, 22.723], [0.324, 8.009, 24.737], [1.891, 4.019, 19.06], [0.323, 4.2, 23.212], [7.208, 9.721, 21.012], [2.773, 10.256, 16.452], [3.389, 1.654, 20.187], [5.576, 8.333, 22.925], [7.212, 3.544, 17.486], [2.072, 5.613, 22.731], [8.965, 7.348, 19.02], [0.172, 8.56, 19.065], [7.321, 2.758, 24.739], [7.323, 9.45, 23.206], [9.07, 3.087, 22.922], [9.143, 5.986, 20.564], [9.073, 8.333, 22.922], [0.322, 9.448, 23.208], [7.318, 0.316, 24.68], [0.31, 4.455, 21.074], [7.323, 8.554, 19.298], [8.968, 9.771, 19.108], [9.069, 1.613, 24.308], [5.572, 3.087, 22.925], [0.858, 0.623, 16.751], [5.575, 5.615, 22.733], [3.944, 9.915, 21.149], [3.002, 6.435, 18.859], [0.085, 3.107, 19.319], [6.877, 8.999, 17.226], [3.825, 0.314, 24.679], [2.075, 3.084, 22.92], [0.324, 2.757, 24.732], [9.042, 0.591, 20.636], [5.571, 0.364, 22.721], [3.824, 8.008, 24.737], [7.274, 4.589, 21.159], [2.074, 8.334, 22.922], [7.273, 7.07, 20.774], [5.575, 6.862, 24.319], [7.537, 0.919, 16.88], [3.772, 3.226, 18.917], [5.571, 1.609, 24.309], [0.568, 8.211, 17.096], [3.932, 4.487, 20.828], [0.315, 0.316, 24.679], [5.472, 0.785, 20.673], [8.848, 1.991, 19.141], [2.056, 5.507, 20.572], [0.28, 9.59, 21.033], [0.553, 6.898, 20.306], [5.551, 2.524, 19.504], [7.32, 5.567, 24.696], [9.072, 6.864, 24.318], [3.82, 2.756, 24.739], [3.824, 4.2, 23.213], [2.07, 0.361, 22.726], [7.323, 1.752, 21.066], [3.823, 5.566, 24.688], [6.497, 5.816, 16.445], [8.527, 2.467, 16.609], [6.223, 5.15, 18.944], [0.333, 4.838, 14.52], [9.842, 10.044, 16.116], [0.833, 8.766, 14.617], [6.48, 10.452, 17.321], [4.744, 4.118, 17.333], [5.197, 0.321, 16.492], [5.103, 7.819, 19.318], [3.741, 0.912, 16.306], [1.268, 0.836, 14.656], [1.04, 0.083, 18.67], [2.565, 8.794, 19.403], [2.301, 2.382, 13.91], [3.58, 7.658, 19.59], [3.764, 1.637, 14.992], [9.203, 7.603, 15.422], [10.256, 8.539, 15.782], [6.146, 3.29, 13.492], [2.864, 1.493, 10.771], [10.36, 2.379, 17.178], [2.17, 9.746, 12.546], [6.143, 4.759, 17.372], [3.645, 7.079, 21.06], [6.085, 0.035, 18.834], [1.394, 3.814, 14.842]]}, "structure_after_r2SCAN": {"cell_angstrom": [10.5, 10.5, 30.0], "elements": "O O Si O O O O Si O O O Si O O O Si O Si Si O O O O O O O Si O Si Si O O O Si O O Si O Si O Si O O O O Si O O Si O Si O O O O Si O O Si O O Si Si O O Si Si O Si Si O O O Hf O Hf O Hf Hf Hf Hf Hf O O O O O Hf O O O O O O O Hf O Hf O Hf O Hf O O Hf O Hf O Hf O O O Hf O O O O Hf O O O O O Hf O Hf Hf O O O Hf O Hf O O O O Hf O Hf O O O O Ga O P O O P O O O P O O O Ga P O O P O O O O P O O O", "tags": "01110110011110011111010011011001010100000110011000001100011110110000110111122212122222121112121122212221112212111122212212121121121111112222212111111111111111111111111111", "positions_angstrom": [[8.967, 6.445, 8.302], [10.016, 10.363, 12.718], [1.411, 2.206, 11.01], [5.079, 6.753, 9.859], [9.405, 0.626, 8.188], [8.527, 6.42, 12.567], [9.364, 4.999, 10.484], [9.169, 3.607, 6.433], [5.308, 5.463, 5.474], [3.43, 3.37, 13.076], [7.834, 9.102, 12.657], [7.598, 7.643, 12.034], [3.599, 7.706, 11.766], [7.286, 8.563, 8.066], [1.901, 3.538, 7.715], [0.861, 10.033, 13.505], [8.408, 0.434, 10.715], [2.043, 4.391, 9.078], [9.711, 0.396, 9.728], [2.862, 9.43, 9.844], [4.008, 9.13, 7.555], [3.631, 4.714, 9.247], [6.119, 5.39, 7.907], [0.86, 5.498, 8.975], [4.52, 10.322, 11.586], [8.407, 3.018, 14.844], [3.455, 10.267, 8.55], [8.28, 3.699, 12.343], [3.251, 9.268, 11.425], [6.698, 5.622, 6.355], [3.082, 10.198, 5.393], [0.254, 1.511, 10.15], [2.336, 0.606, 7.726], [8.468, 0.04, 12.297], [7.866, 4.524, 6.008], [1.004, 2.158, 12.536], [9.377, 0.523, 6.561], [7.292, 7.122, 5.999], [1.704, 3.716, 6.112], [3.676, 7.601, 5.259], [1.979, 0.696, 6.131], [9.912, 8.551, 8.891], [6.066, 7.301, 12.292], [3.804, 6.419, 7.439], [4.608, 0.813, 9.073], [4.849, 3.577, 12.432], [7.694, 1.2, 13.11], [8.884, 2.026, 6.109], [8.414, 7.812, 8.976], [9.402, 3.874, 8.018], [4.685, 5.792, 8.63], [0.396, 0.261, 5.984], [1.609, 3.688, 10.447], [3.201, 1.697, 17.34], [2.661, 4.949, 5.549], [9.754, 5.168, 8.923], [0.123, 4.007, 5.751], [-0.002, 4.817, 13.031], [7.576, 2.778, 13.467], [4.82, 5.116, 11.886], [7.869, 7.708, 10.45], [7.172, 8.71, 6.432], [9.132, 5.018, 12.06], [5.176, 2.489, 11.214], [8.358, 9.813, 6.063], [4.127, 9.036, 5.938], [3.829, 6.07, 5.856], [2.122, 2.226, 5.556], [4.839, 6.676, 11.468], [4.381, 1.194, 10.668], [5.762, 9.239, 5.766], [10.348, 9.386, 9.994], [8.94, 4.428, 19.1], [7.19, 3.182, 19.516], [0.218, 1.611, 20.544], [3.656, 9.378, 23.071], [0.155, 5.497, 24.551], [1.904, 1.542, 24.175], [1.921, 0.112, 20.4], [7.152, 4.134, 23.081], [5.419, 5.906, 20.566], [1.905, 6.794, 24.179], [8.895, 5.544, 22.6], [7.157, 7.942, 24.606], [8.892, 0.294, 22.588], [0.154, 7.94, 24.602], [1.736, 3.903, 18.938], [0.154, 4.131, 23.077], [7.042, 9.636, 20.885], [2.579, 10.091, 16.375], [3.224, 1.575, 20.068], [5.407, 8.264, 22.79], [7.055, 3.467, 17.361], [1.903, 5.543, 22.596], [8.826, 7.26, 18.901], [0.028, 8.468, 18.948], [7.152, 2.689, 24.604], [7.154, 9.38, 23.072], [8.901, 3.018, 22.788], [8.98, 5.896, 20.428], [8.904, 8.264, 22.787], [0.153, 9.379, 23.073], [7.149, 0.247, 24.546], [0.143, 4.37, 20.947], [7.178, 8.465, 19.164], [8.82, 9.681, 18.994], [8.9, 1.543, 24.174], [5.403, 3.017, 22.79], [0.663, 0.485, 16.616], [5.406, 5.546, 22.598], [3.782, 9.821, 21.013], [2.831, 6.338, 18.723], [-0.086, 3.018, 19.166], [6.795, 8.89, 17.102], [3.656, 0.244, 24.544], [1.906, 3.014, 22.785], [0.155, 2.687, 24.597], [8.88, 0.514, 20.5], [5.402, 0.294, 22.586], [3.655, 7.939, 24.602], [7.091, 4.506, 21.024], [1.905, 8.264, 22.787], [7.103, 6.975, 20.62], [5.406, 6.793, 24.184], [7.298, 0.863, 16.701], [3.614, 3.115, 18.744], [5.402, 1.54, 24.174], [0.404, 8.181, 16.972], [3.769, 4.399, 20.712], [0.146, 0.246, 24.544], [5.31, 0.684, 20.529], [8.667, 1.905, 19.006], [1.892, 5.406, 20.433], [0.116, 9.516, 20.915], [0.396, 6.804, 20.188], [5.379, 2.397, 19.342], [7.151, 5.497, 24.562], [8.903, 6.794, 24.183], [3.651, 2.686, 24.604], [3.654, 4.131, 23.078], [1.901, 0.292, 22.592], [7.147, 1.671, 20.935], [3.654, 5.496, 24.553], [6.31, 5.748, 16.34], [8.372, 2.378, 16.5], [5.993, 5.019, 18.814], [0.235, 4.739, 14.576], [9.612, 9.955, 15.989], [0.623, 8.696, 14.488], [6.332, 10.324, 17.175], [4.584, 3.977, 17.143], [5.0, 0.044, 16.39], [4.928, 7.73, 19.169], [3.576, 0.711, 16.199], [1.121, 0.75, 14.6], [0.87, -0.004, 18.562], [2.392, 8.694, 19.276], [2.214, 2.332, 13.878], [3.41, 7.564, 19.449], [3.634, 1.433, 14.889], [9.031, 7.483, 15.347], [10.063, 8.458, 15.652], [6.045, 3.29, 13.52], [2.801, 1.468, 10.742], [10.205, 2.257, 17.078], [2.079, 9.697, 12.504], [5.963, 4.654, 17.222], [3.476, 6.992, 20.921], [5.969, -0.079, 18.7], [1.274, 3.687, 14.895]]}, "run_times": ["melt and quench of 2 cells with the learned potential PET-MAD, 64 runs (170 atoms): 2,056 to 5,456 s each on 4 vCPUs (AMD EPYC, Intel Xeon).", "r²SCAN relaxation, 127 runs (170 atoms): 117 to 1,226 s each on 16 vCPUs (AMD EPYC, Intel Xeon).", "HSE06 single point, 4 runs (170 atoms): 515 to 1,251 s each on 16 vCPUs (AMD EPYC, Intel Xeon)."]}